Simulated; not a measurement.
{"formula": "Mg6Cu16Si7", "space_group": "Fm-3m", "property": "optical response and colour of a metal", "method": {"name": "r²SCAN", "program": "dft", "known_error": "In our tests on 21 metals, its reflectance near 633 nm missed the measured one by 4 percentage points in the median, but by 19 to 28 in copper, TiN and AuAl₂, and in an earlier test by 38 in VN."}, "notes": ["The spectrum is that of independent particles, without local fields or spin–orbit coupling. The free electrons' damping isn't calculated, but taken as 0.1 eV. The transitions between bands are smeared by 0.1 eV, and their lifetimes, which would smooth peaks and dips, are left out.", "A reflectance is a flat surface's at normal incidence, and the colour is that of its mirror reflection in daylight. They and ε are means over polarisations. The film is free-standing and has that mean ε, and the sunlight is AM1.5G. The sphere is far smaller than the wavelength, and a value for a range is a mean over photon energy. The dip is the lowest clear local minimum from 390 to 750 nm, and its place is only rough.", "r²SCAN puts the filled d bands of Cu too high, so any transitions from them begin too low, in a true metal by some tenths of an eV.", "The lowest plasmon is taken as the first energy at which ε₁ rises through zero with an ε₂ under 2, or under 5 if that zero is sharp. The strongest peak of energy loss can lie far higher. Over 8 eV ε₁ often grazes zero, so the plasmon can be many eV wide, and another zero could have counted. Its energy hasn't been tested against measurement."], "structure": {"cell": {"a": 11.584}, "sites": [["Mg", "24e", 0.2965, 0, 0], ["Cu", "32f", 0.1201, 0.1201, 0.1201], ["Cu", "32f", 0.3319, 0.3319, 0.3319], ["Si", "4a", 0, 0, 0], ["Si", "24d", 0, 0.25, 0.25]], "relaxed_in": "r²SCAN", "starting_structure": "a measured one from the Crystallography Open Database"}, "values": {"unscreened_plasma_energy_of_free_electrons_eV": 4.54, "lowest_plasmon_eV": 17.45, "interband_onset_eV": null, "reflectance_percent": {"450 nm": 55, "550 nm": 62, "633 nm": 57, "650 nm": 55}, "permittivity_at_633_nm": {"ε1": 4.8, "ε2": 29}, "dip_in_reflectance": {"wavelength_nm": 700, "reflectance_percent": 51}, "interband_ε2": {"0.5 eV": 85, "0.75 eV": 44, "1 eV": 43, "1.25 eV": 25, "1.5 eV": 20, "2 eV": 30, "3 eV": 19, "5 eV": 5.4}, "colour_CIELAB": {"L*": 82, "a*": -1, "b*": 5, "C*": 5}, "sunlight_absorbed_by_an_opaque_piece_percent": 37, "daylight_through_a_10_nm_film_percent": 19, "absorption_of_a_small_sphere_in_water_um2_per_um3": {"400 to 700 nm": 13, "700 to 1350 nm": 5.6}, "mean_interband_ε2_from_800_to_2500_nm": 39}, "ground_state": {"method": "r²SCAN", "program": "dft", "energy_above_hull_meV_per_atom": 0, "magnetic_order": "none"}, "notes_on_the_results": {"notes": ["The mean ε₁ first rises through zero at 1.68 eV, but with an ε₂ of 19 that is too damped to count as a plasmon. The lowest zero that is sharp, or has little loss, is the plasmon at 17.45 eV.", "Up to 8 eV, the mean ε₂ of the transitions between bands has a local peak of 31 at 2.0 eV. It is already over 1 at 0.3 eV, the lowest energy that is looked at, so no onset is given. A clear window, in which it stays under 1 just above the plasmon, is looked for only where the plasmon lies under 5 eV.", "Between 0.5 and 5 eV, a small sphere of it in water absorbs with its most prominent peak at 1.70 eV, where its cross-section for each volume is 9.0 μm² per μm³ and ε is 0.63 + 19i. By 5 eV that cross-section has risen further, to 100. The sphere's plasmon needs ε₁ near −3.5 and a small ε₂."]}, "run_times": {"this_property": ["r²SCAN single point with independent-particle optics (29 atoms, 6×6×6 k-mesh, 121 empty bands): 62 min on 4 vCPUs (AMD EPYC)."]}}